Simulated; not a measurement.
{"step": "SiCl3CH3* → CH3* + SiCl3*", "face": "MnP-type RhSi(011)", "about": "Part of a network of reactions for the thermal atomic layer deposition of RhSi on itself. The slab was cut from the crystal at rev-vdW-DF2's lattice (a = 5.570, b = 3.107, c = 6.393 Å), and is 7.0 Å thick, with its lowest 50% of atoms held and Si outermost. In rev-vdW-DF2 it had the lowest surface energy of 38 endings of 9 low-index faces that aren't polar, each in its smallest cell, at chemical potentials midway between those of the film's equilibria with its two neighbouring solids. In rev-vdW-DF2's tests of this slab with Cl, CO and an adatom, a finer k-mesh than the energies' moved an energy of adsorption by up to 0.02 eV (1.2%), and more held layers by 0.05 eV (3.8%), where the percentages are of those energies' mean size. The film is taken to be this form of the crystal, though it may grow in another, or be amorphous.", "method": "Plane-wave PAW DFT in our DFT code. rev-vdW-DF2 made the structures and vibrations, from starts that learned potentials proposed, and r²SCAN+rVV10, optB88-vdW and RPBE are single points on those structures. optB88-vdW is close kin to rev-vdW-DF2, so their agreement shows little, and RPBE has no dispersion, so it binds large fragments too weakly. A star marks what is adsorbed. Each fragment is alone in its cell on a clean face, where a film that grows is crowded and rough. Energies are electronic, with no zero-point energy unless they say so. The slab is Rh48Si48, with its lowest 48 atoms held, in a cell of 1.58 nm² by 25 Å, with a dipole correction. Its k-mesh is 2×2 shifted for structures and 2×2 shifted for energies, which are extrapolated from a Gaussian smearing of 0.2 eV. Each energy had a search for lower electronic states. rev-vdW-DF2's also tested for a magnet, and the other methods have spin only where it found one. Wavenumbers are with the slab held still, so by the reduced mass the stretch of a bond to one of its atoms is too low, by up to about half where that atom is much the lighter. Reactants and products are each at their lowest found, and apart, from runs that aren't among those timed here. For a metal complex that any cycle doses, a whole silane, H2, O2, O3 and N2O, that is only among the forms in which it lands from the gas. Free molecules and solids were relaxed in rev-vdW-DF2 too, in cells and meshes of their own, and each method has one cutoff for them and the slab. Atoms count as bonded within 1.22 times the sum of their covalent radii plus 0.1 Å, and hollows of different stacking aren't told apart.", "search": "The learned potential PET-MAD began 36 scans and 80 guesses with the bonds half made, and refined the lowest, which it also tried at 24 other places. Another learned potential climbed from 32 copies of the lowest tops. DFT tried 3 of the lowest paths, and a lower one may exist. Moves between sites and conformers are taken to be faster than the step. One calculator jumped between all these structures, which is the likely cause of any warning on its trajectory's energy.", "known_errors": ["Against 15 barriers of small molecules on Ru, Rh, Ir and NiAl, derived from measurements (three are those of functionals that match molecular beams, one of them RPBE), the mean absolute error was 0.41 eV (46% of the mean size) in rev-vdW-DF2, 0.50 (55%) in r²SCAN+rVV10, 0.35 (39%) in optB88-vdW and 0.16 (18%) in RPBE. On average rev-vdW-DF2 put the 7 from the gas 0.56 eV (77%) too low, the 5 splittings on the surface 0.29 eV (31%) too low and the 3 recombinations 0.28 eV (22%) too high. In rev-vdW-DF2, 29 differences between them of over 0.2 eV (0.87 on average) were 58% off, and 86% had the right sign. So rev-vdW-DF2 missed our pass mark (0.2 eV and 25%, with differences under 50% off and 85% right in sign). RPBE met it. Trends between faces are barely tested. No measured case had a halogen, a precursor or a large ligand, or was on Mo or a silicide.", "A random 162 steps were searched again on PET-MAD alone, about three times as hard and from another seed. In rev-vdW-DF2 its top was over 0.1 eV lower (about 14% of a typical barrier) in 24, and that much higher in 11. Only 10 of the lower ones were converged saddles that lead to the products, and those were at most 0.5 eV lower.", "As a test of the program alone, VASP made r²SCAN+rVV10 single points on the same structures for 1099 steps of smaller fragments without spin. Its barriers differed from our DFT code's by a mean 0.004 eV (0.6% of their mean size), and by at most 0.03."], "outcome": "The top is a saddle that was converged on DFT's forces, with a negative curvature along its mode. DFT relaxations from its two sides gave the structures before and after it. Those could stop at 0.05 eV/Å, so either may be a shelf and no true minimum.", "top_above_the_reactants_eV": {"rev-vdW-DF2": 1.86, "r²SCAN+rVV10": 1.98, "optB88-vdW": 1.87, "RPBE": 1.68, "range": "0.30 eV, 16% of their mean size (0.12 eV without RPBE)"}, "top_above_the_free_molecule_eV": {"rev-vdW-DF2": 1.38, "r²SCAN+rVV10": 1.44, "optB88-vdW": 1.28, "RPBE": 1.95, "range": "0.67 eV, 44% of their mean size (0.16 eV without RPBE)", "signs": "agree"}, "reaction_energy_eV": {"rev-vdW-DF2": -0.93, "r²SCAN+rVV10": -1.0, "optB88-vdW": -0.87, "RPBE": -0.46, "range": "0.54 eV, 66% of their mean size (0.13 eV without RPBE)", "signs": "agree"}, "rates": {"about": "By transition-state theory, at kT/h over the highest in free energy of the top and the two sides, with no tunnelling, diffusion or count of equivalent paths. Where two fragments meet, a constant is per site, and is to be multiplied by both coverages. The adsorbate's atoms vibrate harmonically on a rigid slab, with imaginary modes and those under 50 cm⁻¹ raised to that, which understates the entropy of what is loosely bound.", "°C": [200, 300, 400], "forward": {"rev-vdW-DF2_zero_point_change_to_the_top_eV": -0.06, "rev-vdW-DF2_prefactor_over_the_top_at_300_°C_per_s": "8.5e+12", "log10_rate_constant_per_s": {"rev-vdW-DF2": [-6.3, -2.9, -0.5], "r²SCAN+rVV10": [-7.6, -3.9, -1.4], "optB88-vdW": [-6.4, -3.0, -0.6], "RPBE": [-4.4, -1.4, 0.8], "range": [3.2, 2.5, 2.2], "range_without_RPBE": [1.3, 1.0, 0.9]}}, "backward": {"rev-vdW-DF2_zero_point_change_to_the_top_eV": -0.03, "rev-vdW-DF2_prefactor_over_the_top_at_300_°C_per_s": "1.7e+13", "log10_rate_constant_per_s": {"rev-vdW-DF2": [-16.1, -11.0, -7.4], "r²SCAN+rVV10": [-18.2, -12.7, -8.8], "optB88-vdW": [-15.6, -10.5, -7.0], "RPBE": [-9.3, -5.4, -2.6], "range": [8.9, 7.3, 6.2], "range_without_RPBE": [2.6, 2.2, 1.8]}}, "from_the_gas": {"about": "Of an ideal gas that is trapped at every collision, and then either leaves or takes this step, on 15 sites a nm².", "collisions_per_site_and_s_at_10_Pa": [6600.0, 6000.0, 5500.0], "log10_chance_per_collision": {"rev-vdW-DF2": [-17.9, -15.2, -13.2], "r²SCAN+rVV10": [-18.5, -15.7, -13.7], "optB88-vdW": [-16.8, -14.3, -12.4], "RPBE": [-23.9, -20.2, -17.5], "range": [7.1, 5.9, 5.1], "range_without_RPBE": [1.7, 1.4, 1.3]}}}, "in_rev-vdW-DF2": {"apart": {"SiCl3CH3*": "no bond to the slab", "CH3*": "C to 1 Si", "SiCl3*": "Si to 1 Rh"}, "along_the_path": {"before": {"eV_against_the_top_on_the_structures_mesh": -1.83, "parting_C1–Si5_Å": 1.84, "bonded": "no bond to the slab"}, "top": {"eV_against_the_top_on_the_structures_mesh": 0.0, "parting_C1–Si5_Å": 2.64, "bonded": "C to 1 Si"}, "after": {"eV_against_the_top_on_the_structures_mesh": -2.47, "parting_C1–Si5_Å": 4.2, "bonded": "C to 1 Si; Si to 1 Rh and 1 Si; Cl to 1 Si (×2)"}}, "at_the_top": {"bonds_to_the_slab_Å": {"C1–Si(s)": [2.0]}, "own_bonds_Å": {"C1–H2": 1.1, "C1–H3": 1.1, "C1–H4": 1.1, "Si5–Cl6": 2.07, "Si5–Cl7": 2.07, "Si5–Cl8": 2.07}, "bader_charge_e": -0.46, "bader_charges_e": {"C1": -0.61, "H2": 0.05, "H3": 0.05, "H4": 0.03, "Si5": 2.15, "Cl6": -0.72, "Cl7": -0.7, "Cl8": -0.71}, "work_function_eV": {"clean": 4.84, "with_it": 4.88}, "moment_of_the_cell_μB": 0.65, "largest_move_of_a_slab_atom_Å": 0.21, "wavenumbers_cm-1": "173i 7 16 19 32 42 76 124 146 153 185 211 301 391 529 537 826 891 914 1318 1361 2881 3032 3085", "structure_Å": "C1 0.00 0.00 2.10; H2 0.14 1.00 2.54; H3 -0.71 -0.64 2.63; H4 0.93 -0.51 1.81; Si5 1.76 -0.59 3.98; Cl6 3.32 0.71 3.55; Cl7 1.22 -0.38 5.96; Cl8 2.42 -2.53 3.65; Si(s) -0.58 0.27 0.21"}}, "notes": ["SiCl3CH3* is taken as it lands from the gas, with no full bond from its Si to the slab. A form with one may be much lower, and may be the one in which it lands on another face.", "In RPBE the reactant lies above the free molecule at this structure, so that method's rates here mean little.", "The top's structure and vibrations were found without spin. Its single point has spin, which lowers it by 0.03 eV in rev-vdW-DF2."], "doubts": ["Some of these results are doubtful; see the notes after them."], "notes_on_the_results": {"doubts": ["The top has a force of 0.42 eV/Å in the run that gave its energy."]}, "run_times": ["a search for a fragment's poses with the learned potential PET-MAD (104 atoms): 539 s on 16 vCPUs (AMD EPYC).", "a search for a step's saddles with the learned potential PET-MAD (104 atoms): 4,620 s on 16 vCPUs (Intel Xeon).", "rev-vdW-DF2 search for a saddle and its ends in our DFT code, with the learned potential PET-MAD choosing the steps, 2 runs (104 atoms): 1,500 to 8,492 s each on 16 vCPUs (AMD EPYC, Intel Xeon).", "rev-vdW-DF2 relaxation of a slab in our DFT code (96 atoms): 34 s on 16 vCPUs (AMD EPYC).", "rev-vdW-DF2 single point on a slab in our DFT code, with a search for lower electronic states, 3 runs (96 to 104 atoms): 30 to 534 s each on 16 vCPUs (AMD EPYC).", "r²SCAN+rVV10 single point on a slab in our DFT code, with a search for lower electronic states, 2 runs (96 to 104 atoms): 138 to 432 s each on 16 vCPUs (AMD EPYC).", "optB88-vdW single point on a slab in our DFT code, with a search for lower electronic states, 2 runs (96 to 104 atoms): 26 to 383 s each on 16 vCPUs (AMD EPYC, Intel Xeon).", "RPBE single point on a slab in our DFT code, with a search for lower electronic states, 2 runs (96 to 104 atoms): 19 to 215 s each on 16 vCPUs (AMD EPYC).", "searches for saddles and their ends with a learned potential, and not DFT (104 atoms): 10 s on one shared H100.", "rev-vdW-DF2 force constants of an adsorbate by finite differences in our DFT code, 2 runs (104 atoms): 590 to 1,571 s each on 16 vCPUs (AMD EPYC, Intel Xeon)."]}